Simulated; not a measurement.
{"formula": "Ca3Cu6Ga5", "space_group": "Immm", "property": "optical response and colour of a metal", "method": {"name": "r²SCAN", "program": "dft", "known_error": "In our tests on 21 metals, its reflectance near 633 nm missed the measured one by 4 percentage points in the median, but by 19 to 28 in copper, TiN and AuAl₂, and in an earlier test by 38 in VN."}, "notes": ["The spectrum is that of independent particles, without local fields or spin–orbit coupling. The free electrons' damping isn't calculated, but taken as 0.1 eV. The transitions between bands are smeared by 0.1 eV, and their lifetimes, which would smooth peaks and dips, are left out.", "A reflectance is a flat surface's at normal incidence, and the colour is that of its mirror reflection in daylight. They and ε are means over polarisations. The film is free-standing and has that mean ε, and the sunlight is AM1.5G. The sphere is far smaller than the wavelength, and a value for a range is a mean over photon energy.", "r²SCAN puts the filled d bands of Cu too high, so any transitions from them begin too low, in a true metal by some tenths of an eV.", "The lowest plasmon is taken as the first energy at which ε₁ rises through zero with an ε₂ under 2, or under 5 if that zero is sharp. The strongest peak of energy loss can lie far higher. Over 8 eV ε₁ often grazes zero, so the plasmon can be many eV wide, and another zero could have counted. Its energy hasn't been tested against measurement."], "values": {"unscreened_plasma_energy_of_free_electrons_eV": 4.48, "least_unscreened_plasma_energy_over_polarisations_eV": 4.22, "polarisation_of_plasmon_and_onset": "along a", "lowest_plasmon_eV": 13.35, "interband_onset_eV": null, "reflectance_percent": {"450 nm": 53, "550 nm": 63, "633 nm": 64, "650 nm": 65}, "permittivity_at_633_nm": {"ε1": -9.7, "ε2": 15}, "interband_ε2": {"0.5 eV": 107, "0.75 eV": 64, "1 eV": 44, "1.25 eV": 31, "1.5 eV": 20, "2 eV": 14, "3 eV": 9.6, "5 eV": 5.6}, "plasmonic_quality_−ε1/ε2_at_633_nm": 0.65, "colour_CIELAB": {"L*": 83, "a*": -3, "b*": 8, "C*": 9}, "sunlight_absorbed_by_an_opaque_piece_percent": 31, "daylight_through_a_10_nm_film_percent": 30, "width_of_hyperbolic_range_eV": 0.0, "absorption_of_a_small_sphere_in_water_um2_per_um3": {"400 to 700 nm": 22, "700 to 1350 nm": 4.1}, "mean_interband_ε2_from_800_to_2500_nm": 49}, "structure": {"cell": {"a": 4.234, "b": 8.972, "c": 12.456}, "sites": [["Ca", "2a", 0, 0, 0], ["Ca", "4i", 0, 0, 0.3074], ["Cu", "4h", 0, 0.2039, 0.5], ["Cu", "8l", 0, 0.2796, 0.1189], ["Ga", "2d", 0.5, 0, 0.5], ["Ga", "8l", 0, 0.3442, 0.3274]], "relaxed_in": "r²SCAN", "starting_structure": "a calculated one from the Alexandria database"}, "ground_state": {"method": "r²SCAN", "program": "dft", "energy_above_hull_meV_per_atom": 16, "magnetic_order": "none"}, "notes_on_the_results": {"notes": ["The free electrons' plasma energy is 4.48 eV (4.8 along a, 4.2 along b and 4.4 along c). The plasmon is given for light polarised along a, where the crystal conducts best. With the transitions between bands, the lowest plasmon lies at 13.35 eV, where that polarisation's ε₁ rises through zero and ε₂, with the free electrons' part, is 0.58.", "For light polarised along a, the ε₂ of the transitions between bands is already over 1 at 0.3 eV, the lowest energy that is looked at, so no onset is given. A clear window, in which it stays under 1 just above the plasmon, is looked for only where the plasmon lies under 5 eV.", "At 633 nm, by axis, ε is −4.4 + 14i along a, −13 + 16i along b and −12 + 14i along c. Depending on the polarisation, it reflects 55% along a, 69% along b and 68% along c, a contrast of 14 points.", "The absorption of a small sphere of it in water has no strong, clear peak between 0.5 and 5 eV, but rises to 90 μm² per μm³ by 5 eV. The sphere's plasmon needs ε₁ near −3.5 and a small ε₂."]}, "run_times": {"this_property": ["r²SCAN single point with independent-particle optics (14 atoms, 288 k-points, 144-point k-mesh for the optics, 193 bands, k·p interpolation between the k-points): 2.8 min on 4 vCPUs (AMD EPYC)."]}}